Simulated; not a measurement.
{"formula": "Bi2CuSbO6", "space_group": "P2_1/c", "property": "point defect", "of": {"defect": "Fe on Cu's site"}, "method": {"name": "r²SCAN supercell at one k-point, searched from several starting structures in PBEsol, corrected for its size, and set against HSE06's band edges", "program": "VASP 6.6.1, with our DFT code for the band edges and the permittivity, and pydefect 0.10.1 for the correction", "known_error": "Twenty-nine levels of Ti to Cu, nearly all in tetrahedral semiconductors, were 0.2 eV from measured ones on average, but both in gaps of over 3.5 eV were 0.8 too high; formation energies were 0.5 eV off for Schottky and Frenkel pairs, nearly all in halides, and a like calculation of neutral oxygen vacancies was 0.8 eV off."}, "notes": ["Charges from +3 to −3 were calculated, in a supercell of 80 atoms whose images lie 11.1 Å apart. There, at one mean-value k-point, away from Γ, VASP relaxed 40 defect structures with PBEsol, and then, with r²SCAN, the best at each charge that the defect held. A relaxation stops, often at its first step in the second functional, once it is predicted to gain under 4 meV more in the first or 8 meV in the second, and that gain is counted. One that runs out of steps may have up to 50 meV left. The size correction (after Kumagai and Oba) uses a static permittivity of 26 to 196 by axis.", "The band edges are HSE06's, by our DFT code, 2.9 eV apart. Aligned by the mean electrostatic potential, HSE06's valence-band top lies 0.93 eV below r²SCAN's, and its conduction-band bottom 0.17 eV above r²SCAN's, whose gap is 1.78 eV with the supercell's settings. These values leave out spin–orbit coupling, which narrows the ground state's gap by 0.37 eV. Unless it is said below, a deep level stays put while those edges move, so its depth changes by that edge's shift.", "Only the nearest neighbours are listed, so longer bonds may be left out.", "The remaining notes are on the crystal's structure and ground state.", "r²SCAN binds monovalent Cu in oxides too weakly against divalent Cu and the metal, by about 0.1 eV for each Cu atom in our test against measurement. So it makes Cu₂O unstable against CuO and Cu, though the real one is stable.", "r²SCAN puts Cu's and Ag's filled d levels too high, so such a compound's gap is typically 0.8 to 1.5 eV too narrow, and can close.", "With spin–orbit coupling a gap in r²SCAN is usually too narrow, so it needn't be nearer the real one than the gap without."], "caution": "Some of these results are doubtful; see the notes after them.", "structure": {"cell": {"a": 5.828, "b": 6.482, "c": 9.003, "beta": 126.53}, "sites": [["Bi", "4e", 0.257, 0.0576, 0.756], ["Cu", "2a", 0, 0, 0], ["Sb", "2d", 0.5, 0, 0.5], ["O", "4e", 0.1549, 0.1194, 0.4582], ["O", "4e", 0.3316, 0.7179, 0.4405], ["O", "4e", 0.362, 0.0478, 0.2347]], "relaxed_in": "r²SCAN", "starting_structure": "a calculated one from the Alexandria database"}, "values": {"stable_charges": null, "transition_levels": null, "formation_energy_with_fermi_level_at_valence_band_top_eV": null, "formation_energy_with_fermi_level_in_mid_gap_eV": null}, "ground_state": {"method": "r²SCAN", "program": "our DFT code", "energy_above_hull_meV_per_atom": 99, "magnetic_order": "none"}, "notes_on_the_results": {"notes": ["The defect's levels aren't settled, since at a charge of +3 and +2 a run didn't finish or didn't settle, and at a charge of −2 the whole cell rearranged. Started from the same rearrangement, the perfect supercell gains nothing that matters in PBEsol, so the rearrangement is the defect's own, and reaches too far for this cell.", "The study goes on without counting those runs of the defect, so none of the numbers below is settled. That leaves no calculated state at a charge of +2, though one there may be stable. It may lie far lower, so any formation energy below may be far too high, and any charge beyond those that were calculated is a guess. As the Fermi level rises through the gap, the defect's charge goes from +1 to −3. (+1/−3) lies 2.02 eV above the valence-band top and 0.85 eV below the conduction-band bottom. It takes more than one electron at once (negative U), and there the charge 0 lies 0.29 eV higher, −1 lies 0.65 eV higher and −2 lies 0.29 eV higher.", "At a charge of +1, with four unpaired electrons and 92% of the atoms' spin on one Fe, it has 4 O at 1.96 to 2.17 Å, where Cu had 2 O at 1.92 Å, and lies 0.5 Å off the site. At a charge of −3, with four unpaired electrons and 90% of the atoms' spin on one Fe, it has 4 O at 1.87 to 2.10 Å, where Cu had 2 O at 1.92 Å, and lies 0.4 Å off the site, and 2 O atoms have moved 0.9 to 1.0 Å off their sites.", "Formation energy, not settled: 1.30 eV with the Fermi level in mid-gap (−0.14 eV at the valence-band top and −0.68 eV at the conduction-band bottom), under the conditions of growth that favour the defect most, with chemical potentials, counted from the elements at 0 K, of −1.86 eV for Fe and 0.00 eV for Cu, in equilibrium with elemental Cu, solid Bi₂CuO₄ from the Materials Project, solid BiSbO₄ from the Materials Project, solid Fe₂O₃ from the Materials Project and solid Bi₃SbO₇ from the Materials Project. Where the energy is below zero, the defect would form until it had moved the Fermi level. These energies put the crystal 99 meV per atom above its competing phases of other formulas, so it is taken as level with them, which narrows the chemical potentials' range or fixes them.", "At a charge of −3 the defect can capture a hole from the valence-band top, which frees 1.73 eV. Its luminescence isn't settled, since with the atoms held the charge of −2 didn't stay on the defect, so these numbers are only for information. The atoms then move, by 20.4 amu^½ Å in mass-weighted distance, and give 0.60 eV to phonons, so the emission peaks at 1.13 eV. Of that relaxation, 0.06 eV is the correction for the cell's size, mostly for the ions' polarisation beyond it. The motion and its forces are only those within the cell. By the forces that set off that motion, the phonons' mean energy is 22 meV, and so the Huang–Rhys factor is 27. That makes the band 0.27 eV wide at half its height in the cold, and 0.43 eV at 300 K. The two states' parabolas cross 0.53 eV up, which is the classical barrier to capture without light. Any error in HSE06's gap passes into these energies. This capture is at the level (−2/−3), 1.73 eV above the valence-band top and 1.14 eV below the conduction-band bottom. That isn't among the levels above, since the state at a charge of −2 misses being stable by 0.29 eV where it comes nearest. In that state, with three unpaired electrons and 85% of the atoms' spin on one Fe, it has 5 O at 1.99 to 2.43 Å, where Cu had 2 O at 1.92 Å, and lies 0.3 Å off the site, and one O atom has moved 1.2 Å towards the defect's site.", "At a charge of +3 and −2 at least one starting structure didn't settle, or rearranged the whole cell, and is left out. Where Fe has a partly filled d or f shell, its levels are less sure, since r²SCAN misplaces such a shell.", "These further numbers aren't settled. Another state at a charge of −2 isn't counted, since the whole cell rearranged. If it is counted, then by r²SCAN's own states, at +3, +1, 0, −1, −2 and −3, (+1/−2) lies 1.05 eV below the conduction-band bottom, and (−2/−3) lies 0.28 eV below the conduction-band bottom."]}, "run_times": {"this_property": ["Our DFT code, r²SCAN single point (20 atoms, 36 k-points): 15 s on 4 vCPUs (AMD EPYC).", "Our DFT code, HSE06 single point with band energies (20 atoms, 36 k-points, bands at 4 k-points): 81 s on 16 vCPUs (AMD EPYC).", "Our DFT code, r²SCAN single point with band energies (20 atoms, 80 k-points, bands at 4 k-points): 35 s on 4 vCPUs (Intel Xeon).", "Our DFT code, r²SCAN DFPT Γ-point phonons, permittivity and Born charges with their ground state (20 atoms, 54 k-points, further k-points of its own for the field's response): 2.1 min on 16 vCPUs (Intel Xeon).", "Our DFT code, r²SCAN DFPT Γ-point phonons with their ground state (20 atoms, 224 k-points): 2.3 min on 16 vCPUs (AMD EPYC).", "pydefect, finite-size charge corrections, 43 runs: 2 to 4 s each on 4 vCPUs, summing to 1.9 min.", "Its runs, timed or not, include those on the perfect crystal, and any on an element, but not those behind its hull of competing phases."]}}